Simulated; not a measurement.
{"formula": "Y8Ir", "space_group": "P-62m", "property": "a calculation that gave no result", "of": {"calculation": "magnetocrystalline anisotropy", "settings": {"functional": "r2SCAN", "self-consistent": false}}, "method": {"name": "magnetocrystalline anisotropy, for the crystal as relaxed in r²SCAN", "program": "dft"}, "caution": "The crystal's structure or ground state is in some doubt; see the notes after the results.", "structure": {"cell": {"a": 9.183, "c": 3.732}, "sites": [["Y", "2c", "1/3", "2/3", 0], ["Y", "3f", 0.2351, 0, 0], ["Y", "3g", 0.6133, 0, 0.5], ["Ir", "1b", 0, 0, 0.5]], "relaxed_in": "r²SCAN", "starting_structure": "a calculated one from the Open Quantum Materials Database"}, "ground_state": {"method": "r²SCAN", "program": "dft", "energy_above_hull_meV_per_atom": 64, "magnetic_order": "ferromagnetic", "kind_of_order_is_decided_in_this_method": false}, "notes_on_the_results": {"notes": ["The anisotropy is not settled, since the spins' response to spin–orbit coupling could not be solved.", "The remaining notes are on the crystal's structure and ground state.", "The magnetic order is undecided, since the lowest states are too close to rank with confidence. DFT often gives a metal weak moments that the real one lacks, so this one's may not be real."]}, "run_times": {"this_calculation": ["r²SCAN single point with force-theorem magnetic anisotropy, stopped by an error (9 atoms, 160 k-points, spin-polarised): 61 s on 16 vCPUs (AMD EPYC)."]}}